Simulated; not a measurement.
{"series": "O₂ molecules in amorphous In–Ga–Zn oxide (In:Ga:Zn = 1:3:6)", "what_changes": "the site", "about": "These values are gathered from the members' own records, and the series may have further members that aren't given here. A pair of members is compared in the methods that have both. The methods disagree on it if two put it in opposite orders, each by more than any stated margin, and it's otherwise too close to tell if one is within that margin. Signs are counted likewise. A percentage is null where the mean size is within the margin. Agreement between methods doesn't show that they're right.", "quantities": [{"quantity": "the barrier of the lowest hop found at charge 0 (O₂ moves to another place), in eV", "methods_and_checks": ["Plane-wave PAW DFT in our DFT code, in periodic amorphous cells of about 72 metal atoms that a learned potential quenched and r²SCAN relaxed. r²SCAN found the structures, and the hybrids are single points there. DD-PBE0 has 1/ε∞ of exact exchange, and HISS is a double range-separated hybrid. Each site is an O that was chosen beside its cell's widest void. \"HSE06, relaxed\" is no single point, but has each structure converged again in HSE06. At each charge DFT relaxed starting structures about the site. Where a first round of those gave a form of the wanted sort, with an even number of electrons, a learned potential proposed more. The lowest form of that sort was taken, which needn't be the lowest in the cell. Where hops were searched, it then settled, step by step, into any lower minimum that it reaches with its charge kept, either over less than 0.2 eV or, if that minimum is no hop away, by a way no higher than its lowest hop. The film wasn't annealed about it. The two added O stay bonded: as a molecule at 0, a superoxide at −1 and a peroxide at −2. Unlike other even forms, the molecule was relaxed with spin, as a triplet, and has to keep at least 1.4 of its spin of 2 on its own atoms. Two separate added O may lie lower, and so may the charge −4, as two oxide ions. The first starts lay within about 3.5 Å of the chosen O, and were followed wherever they relaxed to. No dispersion correction was added, which would lower a molecule's energy in the film. Its turning and rattling are treated as harmonic vibrations, which is crude in a wide void. A hop moves the defect by over 1.5 Å, or changes which anions are bonded to each other. It keeps its charge all the way, and in r²SCAN has a barrier back of at least 0.15 eV. Ways on which the charge leaves for a band weren't aimed at, and don't count. A hop may only cross the void that it's in, and leaving that can take several times as much, so the lowest doesn't show how mobile it is. It starts beside its cell's widest void, so the barriers to leaving that are probably higher than those between narrower places. Only the triplet's moves to other voids were aimed at, and at most sites only to those in which the molecule has at least 1.6 of its spin. That shuts out narrow voids, and any where it shares its spin with the film's O. A way counts if it keeps 1.4 at every minimum, though it may have less at a saddle. Splitting, or bonding to the film's O as a singlet, may be easier. A hop's barrier is r²SCAN's highest saddle over the start, with no zero-point energy or correction for images. Where it has several, those within 0.1 eV of that one were tested too, and some lower ones, as where its prefactor is large. Its rate adds the waiting time over any of them that lengthens the wait by a quarter or more in some method. An untested one may still be the slowest. A rate is along that one way, and counts no time in any minimum but the start. A hop's end may fall further. A single hop may be undone, so these aren't the activation energies of diffusion. A hop is a site's lowest of its sort in r²SCAN, even where the defect would sooner ionise. A site has no value where none of that sort was converged, and may have none where its search suggests a lower one, so those that have one needn't be typical. Nor has it one in a method in which the hop is shallow, with a filled level at its start or a counted saddle over the conduction edge or within 0.3 eV of it. Of a site's hops that end with the same sort of bonds among anions, only the lowest counts, and none does where a lower way was left unjoined. At 14 sites of seven such defects in two compositions, r²SCAN's search was repeated with about twice the starts and paths. Two, of F and Cl in an O's place, found lower starts and hadn't ended. Of the others' 14 lowest barriers, eight stayed within 0.05 eV, and six fell, by 3 to 23%, so a lower hop is often missed. Converged again in cells four times as large, in r²SCAN at the lower cutoff, 13 barriers moved by 0.06 eV (root mean square; 4% of their mean), and one of them by about 20%. Another, which moves 26 atoms, didn't converge there. At the same structures, 94 r²SCAN barriers, none of them O₂'s, differed in VASP by 0.05 eV (root mean square; 4% of their mean), and the oxide ion's by 9%. Against the RPA at the same structures, 131 barriers of F, Cl, N₂ and the oxide ion differed by 8% in r²SCAN, 4% in HSE06, 5% in DD-PBE0 and 14% in HISS (root mean squares, over their mean of 1.3 eV). These defects' prefactors weren't tested, and nor was the harmonic approximation. We know of no measured barrier or rate that is surely this defect's, so these values are unchecked."], "members": [{"member": "cell 1, site 87", "note": "With electrons at the conduction edge, in some method it may sooner change its charge.", "r²SCAN": 0.63, "HSE06": 0.62, "DD-PBE0": 0.61, "HISS": 0.57, "HSE06, relaxed": 0.62}, {"member": "cell 3, site 89", "note": "With electrons at the conduction edge, in some method it may sooner change its charge.", "r²SCAN": 1.6, "HSE06": 1.81, "DD-PBE0": 1.88, "HISS": 2.06, "HSE06, relaxed": 1.79}, {"member": "cell 4, site 123", "note": "With electrons at the conduction edge, in some method it may sooner change its charge.", "r²SCAN": 2.19, "HSE06": 2.37, "DD-PBE0": 2.31, "HISS": 2.12, "HSE06, relaxed": 2.36}, {"member": "cell 6, site 107", "note": "With electrons at the conduction edge, in some method it may sooner change its charge.", "r²SCAN": 2.47, "HSE06": 2.7, "DD-PBE0": 2.74, "HISS": 2.82, "HSE06, relaxed": 2.59}], "agreement": {"margin": 0.05, "all methods": {"on_each_member's_sign": {"agree": 4, "disagree": 0}, "on_each_pair's_order": {"agree": 6, "disagree": 0}}, "HSE06 against r²SCAN": {"on_each_member's_sign": {"agree": 4, "disagree": 0}, "on_each_pair's_order": {"agree": 6, "disagree": 0}, "mean_difference": 0.153, "mean_absolute_difference_as_percent_of_the_mean_size": 9.1, "mean_absolute_difference_in_changes_between_members_as_percent_of_their_mean_size": 12.3}, "DD-PBE0 against r²SCAN": {"on_each_member's_sign": {"agree": 4, "disagree": 0}, "on_each_pair's_order": {"agree": 6, "disagree": 0}, "mean_difference": 0.162, "mean_absolute_difference_as_percent_of_the_mean_size": 10.0, "mean_absolute_difference_in_changes_between_members_as_percent_of_their_mean_size": 17.2}, "HISS against r²SCAN": {"on_each_member's_sign": {"agree": 4, "disagree": 0}, "on_each_pair's_order": {"agree": 6, "disagree": 0}, "mean_difference": 0.17, "mean_absolute_difference_as_percent_of_the_mean_size": 13.6, "mean_absolute_difference_in_changes_between_members_as_percent_of_their_mean_size": 32.7}, "HSE06, relaxed against r²SCAN": {"on_each_member's_sign": {"agree": 4, "disagree": 0}, "on_each_pair's_order": {"agree": 6, "disagree": 0}, "mean_difference": 0.117, "mean_absolute_difference_as_percent_of_the_mean_size": 7.1, "mean_absolute_difference_in_changes_between_members_as_percent_of_their_mean_size": 10.6}}}, {"quantity": "the level (0/−2) from the conduction edge, in eV", "methods_and_checks": ["Plane-wave PAW DFT in our DFT code, in periodic amorphous cells of about 72 metal atoms that a learned potential quenched and r²SCAN relaxed. r²SCAN found the structures, and the hybrids are single points there. DD-PBE0 has 1/ε∞ of exact exchange, and HISS is a double range-separated hybrid. Each site is an O that was chosen beside its cell's widest void. \"HSE06, relaxed\" is no single point, but has each structure converged again in HSE06. At each charge DFT relaxed starting structures about the site. Where a first round of those gave a form of the wanted sort, with an even number of electrons, a learned potential proposed more. The lowest form of that sort was taken, which needn't be the lowest in the cell. Where hops were searched, it then settled, step by step, into any lower minimum that it reaches with its charge kept, either over less than 0.2 eV or, if that minimum is no hop away, by a way no higher than its lowest hop. The film wasn't annealed about it. The two added O stay bonded: as a molecule at 0, a superoxide at −1 and a peroxide at −2. Unlike other even forms, the molecule was relaxed with spin, as a triplet, and has to keep at least 1.4 of its spin of 2 on its own atoms. Two separate added O may lie lower, and so may the charge −4, as two oxide ions. The first starts lay within about 3.5 Å of the chosen O, and were followed wherever they relaxed to. No dispersion correction was added, which would lower a molecule's energy in the film. Its turning and rattling are treated as harmonic vibrations, which is crude in a wide void. A formation energy has the Fermi level at the same method's conduction edge, counts O from ½O₂ at rest, and has Kumagai and Oba's correction for a charge's images. A level (q/q′) is the Fermi level at which those charges' lowest forms tie. Unless they say otherwise, levels are counted from the same method's conduction edge in the perfect cell, with its atoms at rest, so a positive one is in the band. The valence edge is that cell's highest filled level, and a level under it means that the holes would rather be in the band. Two charges' forms may lie at different places, and what is calculated from both then includes the energy of that move. A site that has no such form, as one that traps nothing, has no value. At 30 sites of ten such defects in three compositions, r²SCAN's search was repeated with up to twice the starts and other random shakes. Of their 55 forms, 51 kept their energy within 0.05 eV. The other four differed by 0.3 to 0.5 eV (20 to 35% of r²SCAN's mean gap), two each way, so a search can miss a lower form. In cells four times as large, relaxed again in r²SCAN at the lower cutoff and with no new search, 55 formation energies moved by 0.13 eV, and 39 levels by 0.12 (root mean squares; both about 9% of that gap). Those of charged added O, of two holes and of two trapped electrons moved by up to 0.5. At the same structures, 16 r²SCAN levels differed in VASP by 0.04 eV, and 47 formation energies by 0.08 (root mean squares; 3 and 6% of that gap). From each method's conduction edge, 27 two-electron levels of added O, and of N, F or Cl in an O's place, lay on average 0.60 eV higher in r²SCAN than in the RPA with G₀W₀'s edge, and 0.42 higher in HSE06 (20 and 14% of G₀W₀'s gap). DD-PBE0's and HISS's differed from the RPA's by 2 and 4% of it (root mean squares). No energy or level of this defect in an amorphous film was compared with a measurement, so those and their trends with composition are unchecked. We found no sound measured energy of a peroxide of In, Ga or Zn. In crystals, the enthalpies of making Li₂O₂, SrO₂ and BaO₂ from their metals' oxides and O₂ were compared with measured ones, at 298 K and with r²SCAN's harmonic modes. HSE06's were too high by 0.29 eV for each added O (a root mean square; 49% of their size), which misses our bar of 0.2 eV, DD-PBE0's by 49%, HISS's by 41% and r²SCAN's by 27%. HSE06's changes between metals were off by 17% of the measured changes, within our bar of 50%. HSE06's gap of amorphous InGaZnO₄ is 21% under measured ones, and DD-PBE0's and HISS's are 8 to 9% over."], "members": [{"member": "cell 1, site 87", "note": "Its charges' forms lie 3.4 Å apart.", "r²SCAN": -1.05, "HSE06": -1.36, "DD-PBE0": -1.82, "HISS": -1.82, "HSE06, relaxed": -1.37}, {"member": "cell 2, site 152", "note": "Its charges' forms lie 6.7 Å apart.", "r²SCAN": -0.34, "HSE06": -0.63, "DD-PBE0": -1.11, "HISS": -1.17, "HSE06, relaxed": -0.65}, {"member": "cell 3, site 89", "note": "Its charges' forms lie 6.2 Å apart.", "r²SCAN": -0.32, "HSE06": -0.51, "DD-PBE0": -0.95, "HISS": -0.86, "HSE06, relaxed": -0.54}, {"member": "cell 4, site 123", "r²SCAN": -0.39, "HSE06": -0.57, "DD-PBE0": -1.03, "HISS": -1.04, "HSE06, relaxed": -0.6}, {"member": "cell 5, site 142", "r²SCAN": -0.31, "HSE06": -0.53, "DD-PBE0": -0.96, "HISS": -0.84, "HSE06, relaxed": -0.55}, {"member": "cell 6, site 107", "r²SCAN": -0.7, "HSE06": -0.95, "DD-PBE0": -1.4, "HISS": -1.41, "HSE06, relaxed": -0.96}, {"member": "cell 7, site 131", "note": "Its charges' forms lie 6.4 Å apart.", "r²SCAN": -0.31, "HSE06": -0.49, "DD-PBE0": -0.94, "HISS": -0.89, "HSE06, relaxed": -0.51}, {"member": "cell 8, site 103", "note": "Its charges' forms lie 5.8 Å apart.", "r²SCAN": -0.57, "HSE06": -0.81, "DD-PBE0": -1.26, "HISS": -1.2, "HSE06, relaxed": -0.82}], "agreement": {"margin": 0.05, "all methods": {"on_each_member's_sign": {"agree": 8, "disagree": 0}, "on_each_pair's_order": {"agree": 19, "disagree": 0, "too_close_to_tell": 9}}, "HSE06 against r²SCAN": {"on_each_member's_sign": {"agree": 8, "disagree": 0}, "on_each_pair's_order": {"agree": 20, "disagree": 0, "too_close_to_tell": 8}, "mean_difference": -0.233, "mean_absolute_difference_as_percent_of_the_mean_size": 46.6, "mean_absolute_difference_in_changes_between_members_as_percent_of_their_mean_size": 20.9}, "DD-PBE0 against r²SCAN": {"on_each_member's_sign": {"agree": 8, "disagree": 0}, "on_each_pair's_order": {"agree": 21, "disagree": 0, "too_close_to_tell": 7}, "mean_difference": -0.685, "mean_absolute_difference_as_percent_of_the_mean_size": 137.3, "mean_absolute_difference_in_changes_between_members_as_percent_of_their_mean_size": 24.0}, "HISS against r²SCAN": {"on_each_member's_sign": {"agree": 8, "disagree": 0}, "on_each_pair's_order": {"agree": 20, "disagree": 0, "too_close_to_tell": 8}, "mean_difference": -0.655, "mean_absolute_difference_as_percent_of_the_mean_size": 131.3, "mean_absolute_difference_in_changes_between_members_as_percent_of_their_mean_size": 46.2}, "HSE06, relaxed against r²SCAN": {"on_each_member's_sign": {"agree": 8, "disagree": 0}, "on_each_pair's_order": {"agree": 20, "disagree": 0, "too_close_to_tell": 8}, "mean_difference": -0.251, "mean_absolute_difference_as_percent_of_the_mean_size": 50.4, "mean_absolute_difference_in_changes_between_members_as_percent_of_their_mean_size": 18.5}}}, {"quantity": "the level (0/−1) from the conduction edge, in eV", "methods_and_checks": ["Plane-wave PAW DFT in our DFT code, in periodic amorphous cells of about 72 metal atoms that a learned potential quenched and r²SCAN relaxed. r²SCAN found the structures, and the hybrids are single points there. DD-PBE0 has 1/ε∞ of exact exchange, and HISS is a double range-separated hybrid. Each site is an O that was chosen beside its cell's widest void. \"HSE06, relaxed\" is no single point, but has each structure converged again in HSE06. At each charge DFT relaxed starting structures about the site. Where a first round of those gave a form of the wanted sort, with an even number of electrons, a learned potential proposed more. The lowest form of that sort was taken, which needn't be the lowest in the cell. Where hops were searched, it then settled, step by step, into any lower minimum that it reaches with its charge kept, either over less than 0.2 eV or, if that minimum is no hop away, by a way no higher than its lowest hop. The film wasn't annealed about it. The two added O stay bonded: as a molecule at 0, a superoxide at −1 and a peroxide at −2. Unlike other even forms, the molecule was relaxed with spin, as a triplet, and has to keep at least 1.4 of its spin of 2 on its own atoms. Two separate added O may lie lower, and so may the charge −4, as two oxide ions. The first starts lay within about 3.5 Å of the chosen O, and were followed wherever they relaxed to. No dispersion correction was added, which would lower a molecule's energy in the film. Its turning and rattling are treated as harmonic vibrations, which is crude in a wide void. A formation energy has the Fermi level at the same method's conduction edge, counts O from ½O₂ at rest, and has Kumagai and Oba's correction for a charge's images. A level (q/q′) is the Fermi level at which those charges' lowest forms tie. Unless they say otherwise, levels are counted from the same method's conduction edge in the perfect cell, with its atoms at rest, so a positive one is in the band. The valence edge is that cell's highest filled level, and a level under it means that the holes would rather be in the band. Two charges' forms may lie at different places, and what is calculated from both then includes the energy of that move. A site that has no such form, as one that traps nothing, has no value. At 30 sites of ten such defects in three compositions, r²SCAN's search was repeated with up to twice the starts and other random shakes. Of their 55 forms, 51 kept their energy within 0.05 eV. The other four differed by 0.3 to 0.5 eV (20 to 35% of r²SCAN's mean gap), two each way, so a search can miss a lower form. In cells four times as large, relaxed again in r²SCAN at the lower cutoff and with no new search, 55 formation energies moved by 0.13 eV, and 39 levels by 0.12 (root mean squares; both about 9% of that gap). Those of charged added O, of two holes and of two trapped electrons moved by up to 0.5. At the same structures, 16 r²SCAN levels differed in VASP by 0.04 eV, and 47 formation energies by 0.08 (root mean squares; 3 and 6% of that gap). From each method's conduction edge, 27 two-electron levels of added O, and of N, F or Cl in an O's place, lay on average 0.60 eV higher in r²SCAN than in the RPA with G₀W₀'s edge, and 0.42 higher in HSE06 (20 and 14% of G₀W₀'s gap). DD-PBE0's and HISS's differed from the RPA's by 2 and 4% of it (root mean squares). No energy or level of this defect in an amorphous film was compared with a measurement, so those and their trends with composition are unchecked. We found no sound measured energy of a peroxide of In, Ga or Zn. In crystals, the enthalpies of making Li₂O₂, SrO₂ and BaO₂ from their metals' oxides and O₂ were compared with measured ones, at 298 K and with r²SCAN's harmonic modes. HSE06's were too high by 0.29 eV for each added O (a root mean square; 49% of their size), which misses our bar of 0.2 eV, DD-PBE0's by 49%, HISS's by 41% and r²SCAN's by 27%. HSE06's changes between metals were off by 17% of the measured changes, within our bar of 50%. HSE06's gap of amorphous InGaZnO₄ is 21% under measured ones, and DD-PBE0's and HISS's are 8 to 9% over."], "members": [{"member": "cell 1, site 87", "r²SCAN": -0.8, "HSE06": -1.11, "DD-PBE0": -1.56, "HISS": -1.52, "HSE06, relaxed": -1.12}, {"member": "cell 2, site 152", "r²SCAN": -0.64, "HSE06": -0.96, "DD-PBE0": -1.41, "HISS": -1.41, "HSE06, relaxed": -0.96}, {"member": "cell 3, site 89", "note": "Its charges' forms lie 6.1 Å apart.", "r²SCAN": -0.16, "HSE06": -0.3, "DD-PBE0": -0.75, "HISS": -0.68, "HSE06, relaxed": -0.34}, {"member": "cell 4, site 123", "r²SCAN": -0.34, "HSE06": -0.57, "DD-PBE0": -1.05, "HISS": -1.11, "HSE06, relaxed": -0.6}, {"member": "cell 5, site 142", "r²SCAN": -0.37, "HSE06": -0.62, "DD-PBE0": -1.05, "HISS": -0.92, "HSE06, relaxed": -0.64}, {"member": "cell 6, site 107", "r²SCAN": -0.86, "HSE06": -1.17, "DD-PBE0": -1.65, "HISS": -1.71, "HSE06, relaxed": -1.19}, {"member": "cell 7, site 131", "r²SCAN": -0.2, "HSE06": -0.42, "DD-PBE0": -0.84, "HISS": -0.73, "HSE06, relaxed": -0.44}, {"member": "cell 8, site 103", "note": "Its charges' forms lie 5.8 Å apart.", "r²SCAN": -0.67, "HSE06": -0.89, "DD-PBE0": -1.34, "HISS": -1.31, "HSE06, relaxed": -0.92}], "agreement": {"margin": 0.05, "all methods": {"on_each_member's_sign": {"agree": 8, "disagree": 0}, "on_each_pair's_order": {"agree": 25, "disagree": 0, "too_close_to_tell": 3}}, "HSE06 against r²SCAN": {"on_each_member's_sign": {"agree": 8, "disagree": 0}, "on_each_pair's_order": {"agree": 25, "disagree": 0, "too_close_to_tell": 3}, "mean_difference": -0.25, "mean_absolute_difference_as_percent_of_the_mean_size": 49.5, "mean_absolute_difference_in_changes_between_members_as_percent_of_their_mean_size": 21.8}, "DD-PBE0 against r²SCAN": {"on_each_member's_sign": {"agree": 8, "disagree": 0}, "on_each_pair's_order": {"agree": 25, "disagree": 0, "too_close_to_tell": 3}, "mean_difference": -0.701, "mean_absolute_difference_as_percent_of_the_mean_size": 138.9, "mean_absolute_difference_in_changes_between_members_as_percent_of_their_mean_size": 25.7}, "HISS against r²SCAN": {"on_each_member's_sign": {"agree": 8, "disagree": 0}, "on_each_pair's_order": {"agree": 25, "disagree": 0, "too_close_to_tell": 3}, "mean_difference": -0.669, "mean_absolute_difference_as_percent_of_the_mean_size": 132.4, "mean_absolute_difference_in_changes_between_members_as_percent_of_their_mean_size": 46.4}, "HSE06, relaxed against r²SCAN": {"on_each_member's_sign": {"agree": 8, "disagree": 0}, "on_each_pair's_order": {"agree": 25, "disagree": 0, "too_close_to_tell": 3}, "mean_difference": -0.271, "mean_absolute_difference_as_percent_of_the_mean_size": 53.7, "mean_absolute_difference_in_changes_between_members_as_percent_of_their_mean_size": 18.2}}}, {"quantity": "the level (−1/−2) from the conduction edge, in eV", "methods_and_checks": ["Plane-wave PAW DFT in our DFT code, in periodic amorphous cells of about 72 metal atoms that a learned potential quenched and r²SCAN relaxed. r²SCAN found the structures, and the hybrids are single points there. DD-PBE0 has 1/ε∞ of exact exchange, and HISS is a double range-separated hybrid. Each site is an O that was chosen beside its cell's widest void. \"HSE06, relaxed\" is no single point, but has each structure converged again in HSE06. At each charge DFT relaxed starting structures about the site. Where a first round of those gave a form of the wanted sort, with an even number of electrons, a learned potential proposed more. The lowest form of that sort was taken, which needn't be the lowest in the cell. Where hops were searched, it then settled, step by step, into any lower minimum that it reaches with its charge kept, either over less than 0.2 eV or, if that minimum is no hop away, by a way no higher than its lowest hop. The film wasn't annealed about it. The two added O stay bonded: as a molecule at 0, a superoxide at −1 and a peroxide at −2. Unlike other even forms, the molecule was relaxed with spin, as a triplet, and has to keep at least 1.4 of its spin of 2 on its own atoms. Two separate added O may lie lower, and so may the charge −4, as two oxide ions. The first starts lay within about 3.5 Å of the chosen O, and were followed wherever they relaxed to. No dispersion correction was added, which would lower a molecule's energy in the film. Its turning and rattling are treated as harmonic vibrations, which is crude in a wide void. A formation energy has the Fermi level at the same method's conduction edge, counts O from ½O₂ at rest, and has Kumagai and Oba's correction for a charge's images. A level (q/q′) is the Fermi level at which those charges' lowest forms tie. Unless they say otherwise, levels are counted from the same method's conduction edge in the perfect cell, with its atoms at rest, so a positive one is in the band. The valence edge is that cell's highest filled level, and a level under it means that the holes would rather be in the band. Two charges' forms may lie at different places, and what is calculated from both then includes the energy of that move. A site that has no such form, as one that traps nothing, has no value. At 30 sites of ten such defects in three compositions, r²SCAN's search was repeated with up to twice the starts and other random shakes. Of their 55 forms, 51 kept their energy within 0.05 eV. The other four differed by 0.3 to 0.5 eV (20 to 35% of r²SCAN's mean gap), two each way, so a search can miss a lower form. In cells four times as large, relaxed again in r²SCAN at the lower cutoff and with no new search, 55 formation energies moved by 0.13 eV, and 39 levels by 0.12 (root mean squares; both about 9% of that gap). Those of charged added O, of two holes and of two trapped electrons moved by up to 0.5. At the same structures, 16 r²SCAN levels differed in VASP by 0.04 eV, and 47 formation energies by 0.08 (root mean squares; 3 and 6% of that gap). From each method's conduction edge, 27 two-electron levels of added O, and of N, F or Cl in an O's place, lay on average 0.60 eV higher in r²SCAN than in the RPA with G₀W₀'s edge, and 0.42 higher in HSE06 (20 and 14% of G₀W₀'s gap). DD-PBE0's and HISS's differed from the RPA's by 2 and 4% of it (root mean squares). No energy or level of this defect in an amorphous film was compared with a measurement, so those and their trends with composition are unchecked. We found no sound measured energy of a peroxide of In, Ga or Zn. In crystals, the enthalpies of making Li₂O₂, SrO₂ and BaO₂ from their metals' oxides and O₂ were compared with measured ones, at 298 K and with r²SCAN's harmonic modes. HSE06's were too high by 0.29 eV for each added O (a root mean square; 49% of their size), which misses our bar of 0.2 eV, DD-PBE0's by 49%, HISS's by 41% and r²SCAN's by 27%. HSE06's changes between metals were off by 17% of the measured changes, within our bar of 50%. HSE06's gap of amorphous InGaZnO₄ is 21% under measured ones, and DD-PBE0's and HISS's are 8 to 9% over."], "members": [{"member": "cell 1, site 87", "note": "Its charges' forms lie 3.2 Å apart.", "r²SCAN": -1.31, "HSE06": -1.61, "DD-PBE0": -2.08, "HISS": -2.12, "HSE06, relaxed": -1.61}, {"member": "cell 2, site 152", "note": "Its charges' forms lie 6.5 Å apart.", "r²SCAN": -0.04, "HSE06": -0.3, "DD-PBE0": -0.81, "HISS": -0.93, "HSE06, relaxed": -0.33}, {"member": "cell 3, site 89", "r²SCAN": -0.49, "HSE06": -0.72, "DD-PBE0": -1.14, "HISS": -1.05, "HSE06, relaxed": -0.73}, {"member": "cell 4, site 123", "r²SCAN": -0.43, "HSE06": -0.57, "DD-PBE0": -1.02, "HISS": -0.97, "HSE06, relaxed": -0.61}, {"member": "cell 5, site 142", "r²SCAN": -0.26, "HSE06": -0.44, "DD-PBE0": -0.87, "HISS": -0.76, "HSE06, relaxed": -0.47}, {"member": "cell 6, site 107", "r²SCAN": -0.54, "HSE06": -0.72, "DD-PBE0": -1.15, "HISS": -1.12, "HSE06, relaxed": -0.74}, {"member": "cell 7, site 131", "note": "Its charges' forms lie 6.4 Å apart.", "r²SCAN": -0.42, "HSE06": -0.57, "DD-PBE0": -1.04, "HISS": -1.04, "HSE06, relaxed": -0.59}, {"member": "cell 8, site 103", "r²SCAN": -0.48, "HSE06": -0.73, "DD-PBE0": -1.17, "HISS": -1.1, "HSE06, relaxed": -0.72}], "agreement": {"margin": 0.05, "all methods": {"on_each_member's_sign": {"agree": 7, "disagree": 0, "too_close_to_tell": 1}, "on_each_pair's_order": {"agree": 20, "disagree": 1, "too_close_to_tell": 7}}, "HSE06 against r²SCAN": {"on_each_member's_sign": {"agree": 7, "disagree": 0, "too_close_to_tell": 1}, "on_each_pair's_order": {"agree": 23, "disagree": 0, "too_close_to_tell": 5}, "mean_difference": -0.211, "mean_absolute_difference_as_percent_of_the_mean_size": 42.6, "mean_absolute_difference_in_changes_between_members_as_percent_of_their_mean_size": 18.3}, "DD-PBE0 against r²SCAN": {"on_each_member's_sign": {"agree": 7, "disagree": 0, "too_close_to_tell": 1}, "on_each_pair's_order": {"agree": 23, "disagree": 0, "too_close_to_tell": 5}, "mean_difference": -0.664, "mean_absolute_difference_as_percent_of_the_mean_size": 133.8, "mean_absolute_difference_in_changes_between_members_as_percent_of_their_mean_size": 22.1}, "HISS against r²SCAN": {"on_each_member's_sign": {"agree": 7, "disagree": 0, "too_close_to_tell": 1}, "on_each_pair's_order": {"agree": 20, "disagree": 1, "too_close_to_tell": 7}, "mean_difference": -0.64, "mean_absolute_difference_as_percent_of_the_mean_size": 129.0, "mean_absolute_difference_in_changes_between_members_as_percent_of_their_mean_size": 40.8}, "HSE06, relaxed against r²SCAN": {"on_each_member's_sign": {"agree": 7, "disagree": 0, "too_close_to_tell": 1}, "on_each_pair's_order": {"agree": 23, "disagree": 0, "too_close_to_tell": 5}, "mean_difference": -0.229, "mean_absolute_difference_as_percent_of_the_mean_size": 46.1, "mean_absolute_difference_in_changes_between_members_as_percent_of_their_mean_size": 15.3}}}, {"quantity": "the correlation energy U, which is the second electron's level less the first's, in eV", "methods_and_checks": ["Plane-wave PAW DFT in our DFT code, in periodic amorphous cells of about 72 metal atoms that a learned potential quenched and r²SCAN relaxed. r²SCAN found the structures, and the hybrids are single points there. DD-PBE0 has 1/ε∞ of exact exchange, and HISS is a double range-separated hybrid. Each site is an O that was chosen beside its cell's widest void. \"HSE06, relaxed\" is no single point, but has each structure converged again in HSE06. At each charge DFT relaxed starting structures about the site. Where a first round of those gave a form of the wanted sort, with an even number of electrons, a learned potential proposed more. The lowest form of that sort was taken, which needn't be the lowest in the cell. Where hops were searched, it then settled, step by step, into any lower minimum that it reaches with its charge kept, either over less than 0.2 eV or, if that minimum is no hop away, by a way no higher than its lowest hop. The film wasn't annealed about it. The two added O stay bonded: as a molecule at 0, a superoxide at −1 and a peroxide at −2. Unlike other even forms, the molecule was relaxed with spin, as a triplet, and has to keep at least 1.4 of its spin of 2 on its own atoms. Two separate added O may lie lower, and so may the charge −4, as two oxide ions. The first starts lay within about 3.5 Å of the chosen O, and were followed wherever they relaxed to. No dispersion correction was added, which would lower a molecule's energy in the film. Its turning and rattling are treated as harmonic vibrations, which is crude in a wide void. A formation energy has the Fermi level at the same method's conduction edge, counts O from ½O₂ at rest, and has Kumagai and Oba's correction for a charge's images. A level (q/q′) is the Fermi level at which those charges' lowest forms tie. Unless they say otherwise, levels are counted from the same method's conduction edge in the perfect cell, with its atoms at rest, so a positive one is in the band. The valence edge is that cell's highest filled level, and a level under it means that the holes would rather be in the band. Two charges' forms may lie at different places, and what is calculated from both then includes the energy of that move. A site that has no such form, as one that traps nothing, has no value. At 30 sites of ten such defects in three compositions, r²SCAN's search was repeated with up to twice the starts and other random shakes. Of their 55 forms, 51 kept their energy within 0.05 eV. The other four differed by 0.3 to 0.5 eV (20 to 35% of r²SCAN's mean gap), two each way, so a search can miss a lower form. In cells four times as large, relaxed again in r²SCAN at the lower cutoff and with no new search, 55 formation energies moved by 0.13 eV, and 39 levels by 0.12 (root mean squares; both about 9% of that gap). Those of charged added O, of two holes and of two trapped electrons moved by up to 0.5. At the same structures, 16 r²SCAN levels differed in VASP by 0.04 eV, and 47 formation energies by 0.08 (root mean squares; 3 and 6% of that gap). From each method's conduction edge, 27 two-electron levels of added O, and of N, F or Cl in an O's place, lay on average 0.60 eV higher in r²SCAN than in the RPA with G₀W₀'s edge, and 0.42 higher in HSE06 (20 and 14% of G₀W₀'s gap). DD-PBE0's and HISS's differed from the RPA's by 2 and 4% of it (root mean squares). No energy or level of this defect in an amorphous film was compared with a measurement, so those and their trends with composition are unchecked. We found no sound measured energy of a peroxide of In, Ga or Zn. In crystals, the enthalpies of making Li₂O₂, SrO₂ and BaO₂ from their metals' oxides and O₂ were compared with measured ones, at 298 K and with r²SCAN's harmonic modes. HSE06's were too high by 0.29 eV for each added O (a root mean square; 49% of their size), which misses our bar of 0.2 eV, DD-PBE0's by 49%, HISS's by 41% and r²SCAN's by 27%. HSE06's changes between metals were off by 17% of the measured changes, within our bar of 50%. HSE06's gap of amorphous InGaZnO₄ is 21% under measured ones, and DD-PBE0's and HISS's are 8 to 9% over."], "members": [{"member": "cell 1, site 87", "note": "Its charges' forms lie up to 3.4 Å apart.", "r²SCAN": -0.51, "HSE06": -0.5, "DD-PBE0": -0.52, "HISS": -0.6, "HSE06, relaxed": -0.49}, {"member": "cell 2, site 152", "note": "Its charges' forms lie up to 6.7 Å apart.", "r²SCAN": 0.6, "HSE06": 0.66, "DD-PBE0": 0.6, "HISS": 0.48, "HSE06, relaxed": 0.63}, {"member": "cell 3, site 89", "note": "Its charges' forms lie up to 6.2 Å apart.", "r²SCAN": -0.34, "HSE06": -0.41, "DD-PBE0": -0.39, "HISS": -0.36, "HSE06, relaxed": -0.39}, {"member": "cell 4, site 123", "r²SCAN": -0.08, "HSE06": 0.0, "DD-PBE0": 0.03, "HISS": 0.13, "HSE06, relaxed": -0.01}, {"member": "cell 5, site 142", "r²SCAN": 0.11, "HSE06": 0.18, "DD-PBE0": 0.18, "HISS": 0.16, "HSE06, relaxed": 0.17}, {"member": "cell 6, site 107", "r²SCAN": 0.32, "HSE06": 0.46, "DD-PBE0": 0.5, "HISS": 0.59, "HSE06, relaxed": 0.45}, {"member": "cell 7, site 131", "note": "Its charges' forms lie up to 6.4 Å apart.", "r²SCAN": -0.22, "HSE06": -0.15, "DD-PBE0": -0.2, "HISS": -0.31, "HSE06, relaxed": -0.15}, {"member": "cell 8, site 103", "note": "Its charges' forms lie up to 5.8 Å apart.", "r²SCAN": 0.19, "HSE06": 0.16, "DD-PBE0": 0.17, "HISS": 0.21, "HSE06, relaxed": 0.21}], "agreement": {"margin": 0.05, "all methods": {"on_each_member's_sign": {"agree": 7, "disagree": 1}, "on_each_pair's_order": {"agree": 24, "disagree": 1, "too_close_to_tell": 3}}, "HSE06 against r²SCAN": {"on_each_member's_sign": {"agree": 7, "disagree": 0, "too_close_to_tell": 1}, "on_each_pair's_order": {"agree": 27, "disagree": 0, "too_close_to_tell": 1}, "mean_difference": 0.0413, "mean_absolute_difference_as_percent_of_the_mean_size": 22.4, "mean_absolute_difference_in_changes_between_members_as_percent_of_their_mean_size": 17.7}, "DD-PBE0 against r²SCAN": {"on_each_member's_sign": {"agree": 7, "disagree": 0, "too_close_to_tell": 1}, "on_each_pair's_order": {"agree": 27, "disagree": 0, "too_close_to_tell": 1}, "mean_difference": 0.0375, "mean_absolute_difference_as_percent_of_the_mean_size": 19.4, "mean_absolute_difference_in_changes_between_members_as_percent_of_their_mean_size": 20.2}, "HISS against r²SCAN": {"on_each_member's_sign": {"agree": 7, "disagree": 1}, "on_each_pair's_order": {"agree": 24, "disagree": 1, "too_close_to_tell": 3}, "mean_difference": 0.0288, "mean_absolute_difference_as_percent_of_the_mean_size": 36.7, "mean_absolute_difference_in_changes_between_members_as_percent_of_their_mean_size": 37.6}, "HSE06, relaxed against r²SCAN": {"on_each_member's_sign": {"agree": 7, "disagree": 0, "too_close_to_tell": 1}, "on_each_pair's_order": {"agree": 27, "disagree": 0, "too_close_to_tell": 1}, "mean_difference": 0.0438, "mean_absolute_difference_as_percent_of_the_mean_size": 19.0, "mean_absolute_difference_in_changes_between_members_as_percent_of_their_mean_size": 13.5}}}, {"quantity": "the formation energy at charge 0, in eV", "methods_and_checks": ["Plane-wave PAW DFT in our DFT code, in periodic amorphous cells of about 72 metal atoms that a learned potential quenched and r²SCAN relaxed. r²SCAN found the structures, and the hybrids are single points there. DD-PBE0 has 1/ε∞ of exact exchange, and HISS is a double range-separated hybrid. Each site is an O that was chosen beside its cell's widest void. \"HSE06, relaxed\" is no single point, but has each structure converged again in HSE06. At each charge DFT relaxed starting structures about the site. Where a first round of those gave a form of the wanted sort, with an even number of electrons, a learned potential proposed more. The lowest form of that sort was taken, which needn't be the lowest in the cell. Where hops were searched, it then settled, step by step, into any lower minimum that it reaches with its charge kept, either over less than 0.2 eV or, if that minimum is no hop away, by a way no higher than its lowest hop. The film wasn't annealed about it. The two added O stay bonded: as a molecule at 0, a superoxide at −1 and a peroxide at −2. Unlike other even forms, the molecule was relaxed with spin, as a triplet, and has to keep at least 1.4 of its spin of 2 on its own atoms. Two separate added O may lie lower, and so may the charge −4, as two oxide ions. The first starts lay within about 3.5 Å of the chosen O, and were followed wherever they relaxed to. No dispersion correction was added, which would lower a molecule's energy in the film. Its turning and rattling are treated as harmonic vibrations, which is crude in a wide void. A formation energy has the Fermi level at the same method's conduction edge, counts O from ½O₂ at rest, and has Kumagai and Oba's correction for a charge's images. A level (q/q′) is the Fermi level at which those charges' lowest forms tie. Unless they say otherwise, levels are counted from the same method's conduction edge in the perfect cell, with its atoms at rest, so a positive one is in the band. The valence edge is that cell's highest filled level, and a level under it means that the holes would rather be in the band. Two charges' forms may lie at different places, and what is calculated from both then includes the energy of that move. A site that has no such form, as one that traps nothing, has no value. At 30 sites of ten such defects in three compositions, r²SCAN's search was repeated with up to twice the starts and other random shakes. Of their 55 forms, 51 kept their energy within 0.05 eV. The other four differed by 0.3 to 0.5 eV (20 to 35% of r²SCAN's mean gap), two each way, so a search can miss a lower form. In cells four times as large, relaxed again in r²SCAN at the lower cutoff and with no new search, 55 formation energies moved by 0.13 eV, and 39 levels by 0.12 (root mean squares; both about 9% of that gap). Those of charged added O, of two holes and of two trapped electrons moved by up to 0.5. At the same structures, 16 r²SCAN levels differed in VASP by 0.04 eV, and 47 formation energies by 0.08 (root mean squares; 3 and 6% of that gap). From each method's conduction edge, 27 two-electron levels of added O, and of N, F or Cl in an O's place, lay on average 0.60 eV higher in r²SCAN than in the RPA with G₀W₀'s edge, and 0.42 higher in HSE06 (20 and 14% of G₀W₀'s gap). DD-PBE0's and HISS's differed from the RPA's by 2 and 4% of it (root mean squares). No energy or level of this defect in an amorphous film was compared with a measurement, so those and their trends with composition are unchecked. We found no sound measured energy of a peroxide of In, Ga or Zn. In crystals, the enthalpies of making Li₂O₂, SrO₂ and BaO₂ from their metals' oxides and O₂ were compared with measured ones, at 298 K and with r²SCAN's harmonic modes. HSE06's were too high by 0.29 eV for each added O (a root mean square; 49% of their size), which misses our bar of 0.2 eV, DD-PBE0's by 49%, HISS's by 41% and r²SCAN's by 27%. HSE06's changes between metals were off by 17% of the measured changes, within our bar of 50%. HSE06's gap of amorphous InGaZnO₄ is 21% under measured ones, and DD-PBE0's and HISS's are 8 to 9% over."], "members": [{"member": "cell 1, site 87", "r²SCAN": 0.76, "HSE06": 1.33, "DD-PBE0": 1.33, "HISS": 1.35, "HSE06, relaxed": 1.3}, {"member": "cell 2, site 152", "r²SCAN": 0.5, "HSE06": 1.01, "DD-PBE0": 0.99, "HISS": 0.94, "HSE06, relaxed": 0.99}, {"member": "cell 3, site 89", "r²SCAN": 0.03, "HSE06": 0.39, "DD-PBE0": 0.37, "HISS": 0.31, "HSE06, relaxed": 0.39}, {"member": "cell 4, site 123", "r²SCAN": -0.14, "HSE06": 0.14, "DD-PBE0": 0.12, "HISS": 0.08, "HSE06, relaxed": 0.14}, {"member": "cell 5, site 142", "r²SCAN": 0.67, "HSE06": 1.13, "DD-PBE0": 1.07, "HISS": 0.91, "HSE06, relaxed": 1.1}, {"member": "cell 6, site 107", "r²SCAN": 0.63, "HSE06": 1.1, "DD-PBE0": 1.07, "HISS": 1.0, "HSE06, relaxed": 1.08}, {"member": "cell 7, site 131", "r²SCAN": 0.2, "HSE06": 0.57, "DD-PBE0": 0.55, "HISS": 0.49, "HSE06, relaxed": 0.56}, {"member": "cell 8, site 103", "r²SCAN": 0.54, "HSE06": 1.01, "DD-PBE0": 0.99, "HISS": 0.95, "HSE06, relaxed": 0.99}], "agreement": {"margin": 0.05, "all methods": {"on_each_member's_sign": {"agree": 6, "disagree": 1, "too_close_to_tell": 1}, "on_each_pair's_order": {"agree": 23, "disagree": 0, "too_close_to_tell": 5}}, "HSE06 against r²SCAN": {"on_each_member's_sign": {"agree": 6, "disagree": 1, "too_close_to_tell": 1}, "on_each_pair's_order": {"agree": 26, "disagree": 0, "too_close_to_tell": 2}, "mean_difference": 0.436, "mean_absolute_difference_as_percent_of_the_mean_size": 100.6, "mean_absolute_difference_in_changes_between_members_as_percent_of_their_mean_size": 28.5}, "DD-PBE0 against r²SCAN": {"on_each_member's_sign": {"agree": 6, "disagree": 1, "too_close_to_tell": 1}, "on_each_pair's_order": {"agree": 26, "disagree": 0, "too_close_to_tell": 2}, "mean_difference": 0.413, "mean_absolute_difference_as_percent_of_the_mean_size": 95.1, "mean_absolute_difference_in_changes_between_members_as_percent_of_their_mean_size": 30.1}, "HISS against r²SCAN": {"on_each_member's_sign": {"agree": 6, "disagree": 1, "too_close_to_tell": 1}, "on_each_pair's_order": {"agree": 23, "disagree": 0, "too_close_to_tell": 5}, "mean_difference": 0.355, "mean_absolute_difference_as_percent_of_the_mean_size": 81.8, "mean_absolute_difference_in_changes_between_members_as_percent_of_their_mean_size": 37.5}, "HSE06, relaxed against r²SCAN": {"on_each_member's_sign": {"agree": 6, "disagree": 1, "too_close_to_tell": 1}, "on_each_pair's_order": {"agree": 26, "disagree": 0, "too_close_to_tell": 2}, "mean_difference": 0.42, "mean_absolute_difference_as_percent_of_the_mean_size": 96.8, "mean_absolute_difference_in_changes_between_members_as_percent_of_their_mean_size": 25.5}}}, {"quantity": "the formation energy at charge −1, in eV", "methods_and_checks": ["Plane-wave PAW DFT in our DFT code, in periodic amorphous cells of about 72 metal atoms that a learned potential quenched and r²SCAN relaxed. r²SCAN found the structures, and the hybrids are single points there. DD-PBE0 has 1/ε∞ of exact exchange, and HISS is a double range-separated hybrid. Each site is an O that was chosen beside its cell's widest void. \"HSE06, relaxed\" is no single point, but has each structure converged again in HSE06. At each charge DFT relaxed starting structures about the site. Where a first round of those gave a form of the wanted sort, with an even number of electrons, a learned potential proposed more. The lowest form of that sort was taken, which needn't be the lowest in the cell. Where hops were searched, it then settled, step by step, into any lower minimum that it reaches with its charge kept, either over less than 0.2 eV or, if that minimum is no hop away, by a way no higher than its lowest hop. The film wasn't annealed about it. The two added O stay bonded: as a molecule at 0, a superoxide at −1 and a peroxide at −2. Unlike other even forms, the molecule was relaxed with spin, as a triplet, and has to keep at least 1.4 of its spin of 2 on its own atoms. Two separate added O may lie lower, and so may the charge −4, as two oxide ions. The first starts lay within about 3.5 Å of the chosen O, and were followed wherever they relaxed to. No dispersion correction was added, which would lower a molecule's energy in the film. Its turning and rattling are treated as harmonic vibrations, which is crude in a wide void. A formation energy has the Fermi level at the same method's conduction edge, counts O from ½O₂ at rest, and has Kumagai and Oba's correction for a charge's images. A level (q/q′) is the Fermi level at which those charges' lowest forms tie. Unless they say otherwise, levels are counted from the same method's conduction edge in the perfect cell, with its atoms at rest, so a positive one is in the band. The valence edge is that cell's highest filled level, and a level under it means that the holes would rather be in the band. Two charges' forms may lie at different places, and what is calculated from both then includes the energy of that move. A site that has no such form, as one that traps nothing, has no value. At 30 sites of ten such defects in three compositions, r²SCAN's search was repeated with up to twice the starts and other random shakes. Of their 55 forms, 51 kept their energy within 0.05 eV. The other four differed by 0.3 to 0.5 eV (20 to 35% of r²SCAN's mean gap), two each way, so a search can miss a lower form. In cells four times as large, relaxed again in r²SCAN at the lower cutoff and with no new search, 55 formation energies moved by 0.13 eV, and 39 levels by 0.12 (root mean squares; both about 9% of that gap). Those of charged added O, of two holes and of two trapped electrons moved by up to 0.5. At the same structures, 16 r²SCAN levels differed in VASP by 0.04 eV, and 47 formation energies by 0.08 (root mean squares; 3 and 6% of that gap). From each method's conduction edge, 27 two-electron levels of added O, and of N, F or Cl in an O's place, lay on average 0.60 eV higher in r²SCAN than in the RPA with G₀W₀'s edge, and 0.42 higher in HSE06 (20 and 14% of G₀W₀'s gap). DD-PBE0's and HISS's differed from the RPA's by 2 and 4% of it (root mean squares). No energy or level of this defect in an amorphous film was compared with a measurement, so those and their trends with composition are unchecked. We found no sound measured energy of a peroxide of In, Ga or Zn. In crystals, the enthalpies of making Li₂O₂, SrO₂ and BaO₂ from their metals' oxides and O₂ were compared with measured ones, at 298 K and with r²SCAN's harmonic modes. HSE06's were too high by 0.29 eV for each added O (a root mean square; 49% of their size), which misses our bar of 0.2 eV, DD-PBE0's by 49%, HISS's by 41% and r²SCAN's by 27%. HSE06's changes between metals were off by 17% of the measured changes, within our bar of 50%. HSE06's gap of amorphous InGaZnO₄ is 21% under measured ones, and DD-PBE0's and HISS's are 8 to 9% over."], "members": [{"member": "cell 1, site 87", "r²SCAN": -0.04, "HSE06": 0.23, "DD-PBE0": -0.23, "HISS": -0.17, "HSE06, relaxed": 0.18}, {"member": "cell 2, site 152", "r²SCAN": -0.14, "HSE06": 0.06, "DD-PBE0": -0.42, "HISS": -0.47, "HSE06, relaxed": 0.02}, {"member": "cell 3, site 89", "r²SCAN": -0.13, "HSE06": 0.09, "DD-PBE0": -0.38, "HISS": -0.38, "HSE06, relaxed": 0.05}, {"member": "cell 4, site 123", "r²SCAN": -0.49, "HSE06": -0.44, "DD-PBE0": -0.93, "HISS": -1.02, "HSE06, relaxed": -0.46}, {"member": "cell 5, site 142", "r²SCAN": 0.3, "HSE06": 0.5, "DD-PBE0": 0.03, "HISS": -0.02, "HSE06, relaxed": 0.47}, {"member": "cell 6, site 107", "r²SCAN": -0.23, "HSE06": -0.08, "DD-PBE0": -0.58, "HISS": -0.71, "HSE06, relaxed": -0.12}, {"member": "cell 7, site 131", "r²SCAN": 0.0, "HSE06": 0.15, "DD-PBE0": -0.29, "HISS": -0.24, "HSE06, relaxed": 0.12}, {"member": "cell 8, site 103", "r²SCAN": -0.13, "HSE06": 0.12, "DD-PBE0": -0.35, "HISS": -0.36, "HSE06, relaxed": 0.07}], "agreement": {"margin": 0.05, "all methods": {"on_each_member's_sign": {"agree": 2, "disagree": 5, "too_close_to_tell": 1}, "on_each_pair's_order": {"agree": 23, "disagree": 0, "too_close_to_tell": 5}}, "HSE06 against r²SCAN": {"on_each_member's_sign": {"agree": 3, "disagree": 3, "too_close_to_tell": 2}, "on_each_pair's_order": {"agree": 23, "disagree": 0, "too_close_to_tell": 5}, "mean_difference": 0.186, "mean_absolute_difference_as_percent_of_the_mean_size": 102.1, "mean_absolute_difference_in_changes_between_members_as_percent_of_their_mean_size": 32.2}, "DD-PBE0 against r²SCAN": {"on_each_member's_sign": {"agree": 5, "disagree": 0, "too_close_to_tell": 3}, "on_each_pair's_order": {"agree": 24, "disagree": 0, "too_close_to_tell": 4}, "mean_difference": -0.286, "mean_absolute_difference_as_percent_of_the_mean_size": 156.8, "mean_absolute_difference_in_changes_between_members_as_percent_of_their_mean_size": 36.2}, "HISS against r²SCAN": {"on_each_member's_sign": {"agree": 5, "disagree": 0, "too_close_to_tell": 3}, "on_each_pair's_order": {"agree": 24, "disagree": 0, "too_close_to_tell": 4}, "mean_difference": -0.314, "mean_absolute_difference_as_percent_of_the_mean_size": 171.9, "mean_absolute_difference_in_changes_between_members_as_percent_of_their_mean_size": 62.9}, "HSE06, relaxed against r²SCAN": {"on_each_member's_sign": {"agree": 3, "disagree": 1, "too_close_to_tell": 4}, "on_each_pair's_order": {"agree": 23, "disagree": 0, "too_close_to_tell": 5}, "mean_difference": 0.149, "mean_absolute_difference_as_percent_of_the_mean_size": 81.5, "mean_absolute_difference_in_changes_between_members_as_percent_of_their_mean_size": 28.2}}}, {"quantity": "the formation energy at charge −2, in eV", "methods_and_checks": ["Plane-wave PAW DFT in our DFT code, in periodic amorphous cells of about 72 metal atoms that a learned potential quenched and r²SCAN relaxed. r²SCAN found the structures, and the hybrids are single points there. DD-PBE0 has 1/ε∞ of exact exchange, and HISS is a double range-separated hybrid. Each site is an O that was chosen beside its cell's widest void. \"HSE06, relaxed\" is no single point, but has each structure converged again in HSE06. At each charge DFT relaxed starting structures about the site. Where a first round of those gave a form of the wanted sort, with an even number of electrons, a learned potential proposed more. The lowest form of that sort was taken, which needn't be the lowest in the cell. Where hops were searched, it then settled, step by step, into any lower minimum that it reaches with its charge kept, either over less than 0.2 eV or, if that minimum is no hop away, by a way no higher than its lowest hop. The film wasn't annealed about it. The two added O stay bonded: as a molecule at 0, a superoxide at −1 and a peroxide at −2. Unlike other even forms, the molecule was relaxed with spin, as a triplet, and has to keep at least 1.4 of its spin of 2 on its own atoms. Two separate added O may lie lower, and so may the charge −4, as two oxide ions. The first starts lay within about 3.5 Å of the chosen O, and were followed wherever they relaxed to. No dispersion correction was added, which would lower a molecule's energy in the film. Its turning and rattling are treated as harmonic vibrations, which is crude in a wide void. A formation energy has the Fermi level at the same method's conduction edge, counts O from ½O₂ at rest, and has Kumagai and Oba's correction for a charge's images. A level (q/q′) is the Fermi level at which those charges' lowest forms tie. Unless they say otherwise, levels are counted from the same method's conduction edge in the perfect cell, with its atoms at rest, so a positive one is in the band. The valence edge is that cell's highest filled level, and a level under it means that the holes would rather be in the band. Two charges' forms may lie at different places, and what is calculated from both then includes the energy of that move. A site that has no such form, as one that traps nothing, has no value. At 30 sites of ten such defects in three compositions, r²SCAN's search was repeated with up to twice the starts and other random shakes. Of their 55 forms, 51 kept their energy within 0.05 eV. The other four differed by 0.3 to 0.5 eV (20 to 35% of r²SCAN's mean gap), two each way, so a search can miss a lower form. In cells four times as large, relaxed again in r²SCAN at the lower cutoff and with no new search, 55 formation energies moved by 0.13 eV, and 39 levels by 0.12 (root mean squares; both about 9% of that gap). Those of charged added O, of two holes and of two trapped electrons moved by up to 0.5. At the same structures, 16 r²SCAN levels differed in VASP by 0.04 eV, and 47 formation energies by 0.08 (root mean squares; 3 and 6% of that gap). From each method's conduction edge, 27 two-electron levels of added O, and of N, F or Cl in an O's place, lay on average 0.60 eV higher in r²SCAN than in the RPA with G₀W₀'s edge, and 0.42 higher in HSE06 (20 and 14% of G₀W₀'s gap). DD-PBE0's and HISS's differed from the RPA's by 2 and 4% of it (root mean squares). No energy or level of this defect in an amorphous film was compared with a measurement, so those and their trends with composition are unchecked. We found no sound measured energy of a peroxide of In, Ga or Zn. In crystals, the enthalpies of making Li₂O₂, SrO₂ and BaO₂ from their metals' oxides and O₂ were compared with measured ones, at 298 K and with r²SCAN's harmonic modes. HSE06's were too high by 0.29 eV for each added O (a root mean square; 49% of their size), which misses our bar of 0.2 eV, DD-PBE0's by 49%, HISS's by 41% and r²SCAN's by 27%. HSE06's changes between metals were off by 17% of the measured changes, within our bar of 50%. HSE06's gap of amorphous InGaZnO₄ is 21% under measured ones, and DD-PBE0's and HISS's are 8 to 9% over."], "members": [{"member": "cell 1, site 87", "r²SCAN": -1.35, "HSE06": -1.38, "DD-PBE0": -2.3, "HISS": -2.29, "HSE06, relaxed": -1.43}, {"member": "cell 2, site 152", "r²SCAN": -0.18, "HSE06": -0.24, "DD-PBE0": -1.22, "HISS": -1.4, "HSE06, relaxed": -0.31}, {"member": "cell 3, site 89", "r²SCAN": -0.62, "HSE06": -0.63, "DD-PBE0": -1.53, "HISS": -1.42, "HSE06, relaxed": -0.68}, {"member": "cell 4, site 123", "r²SCAN": -0.91, "HSE06": -1.01, "DD-PBE0": -1.95, "HISS": -2.0, "HSE06, relaxed": -1.07}, {"member": "cell 5, site 142", "r²SCAN": 0.04, "HSE06": 0.06, "DD-PBE0": -0.84, "HISS": -0.78, "HSE06, relaxed": 0.0}, {"member": "cell 6, site 107", "r²SCAN": -0.77, "HSE06": -0.79, "DD-PBE0": -1.73, "HISS": -1.83, "HSE06, relaxed": -0.85}, {"member": "cell 7, site 131", "r²SCAN": -0.41, "HSE06": -0.42, "DD-PBE0": -1.33, "HISS": -1.28, "HSE06, relaxed": -0.46}, {"member": "cell 8, site 103", "r²SCAN": -0.61, "HSE06": -0.61, "DD-PBE0": -1.53, "HISS": -1.45, "HSE06, relaxed": -0.65}], "agreement": {"margin": 0.05, "all methods": {"on_each_member's_sign": {"agree": 7, "disagree": 1}, "on_each_pair's_order": {"agree": 24, "disagree": 1, "too_close_to_tell": 3}}, "HSE06 against r²SCAN": {"on_each_member's_sign": {"agree": 7, "disagree": 0, "too_close_to_tell": 1}, "on_each_pair's_order": {"agree": 27, "disagree": 0, "too_close_to_tell": 1}, "mean_difference": -0.0262, "mean_absolute_difference_as_percent_of_the_mean_size": 5.1, "mean_absolute_difference_in_changes_between_members_as_percent_of_their_mean_size": 8.4}, "DD-PBE0 against r²SCAN": {"on_each_member's_sign": {"agree": 7, "disagree": 0, "too_close_to_tell": 1}, "on_each_pair's_order": {"agree": 27, "disagree": 0, "too_close_to_tell": 1}, "mean_difference": -0.953, "mean_absolute_difference_as_percent_of_the_mean_size": 155.8, "mean_absolute_difference_in_changes_between_members_as_percent_of_their_mean_size": 13.3}, "HISS against r²SCAN": {"on_each_member's_sign": {"agree": 7, "disagree": 0, "too_close_to_tell": 1}, "on_each_pair's_order": {"agree": 24, "disagree": 1, "too_close_to_tell": 3}, "mean_difference": -0.955, "mean_absolute_difference_as_percent_of_the_mean_size": 156.2, "mean_absolute_difference_in_changes_between_members_as_percent_of_their_mean_size": 34.7}, "HSE06, relaxed against r²SCAN": {"on_each_member's_sign": {"agree": 7, "disagree": 0, "too_close_to_tell": 1}, "on_each_pair's_order": {"agree": 27, "disagree": 0, "too_close_to_tell": 1}, "mean_difference": -0.08, "mean_absolute_difference_as_percent_of_the_mean_size": 13.1, "mean_absolute_difference_in_changes_between_members_as_percent_of_their_mean_size": 9.7}}}]}